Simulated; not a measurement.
{"formula": "BaSr2RuO6", "space_group": "P2_1/c", "property": "magnetic ground state among collinear orders", "method": {"name": "r²SCAN", "program": "dft", "known_error": "On oxides and halides that come out as metals without a U in our tests, it told rightly whether a magnet has a net moment or is an antiferromagnet in 25 of 44, and gave moments to 32 of 38 that have no magnetic order. Its competing phases and elements may have used any of our builds. Put on one zero, their energies agreed within 0.13 meV per atom in nine of ten, but about one magnetic run in fifty ended in another state."}, "notes": ["The moments are spins alone, and a site's is that within a sphere whose radius is about 0.4 of its atom's shortest bond. That holds only a third to three quarters of a 4d or 5d ion's spin.", "A label such as O1 counts that element's sites, in the structure's order.", "The polarisation is averaged over about 0.1 eV.", "Without a U, r²SCAN can turn an insulating oxide or halide with moments into a metal.", "r²SCAN can give a metal moments that are too large, or that the real one lacks, and can choose the wrong order."], "caution": "Some of these results are doubtful; see the notes after them.", "values": {"magnetic_order": "ferromagnetic", "kind_of_order_is_decided_in_this_method": false, "net_moment_μB_per_formula_unit": 2.0, "magnetisation_T": 0.15, "site_moments_μB": {"Ru": 1.1, "O1": 0.1, "O2": 0.03, "O3": 0.06}, "spin_polarisation_at_fermi_level_percent": 100, "whole_band_gap_of_the_insulating_spin_eV": 1.31, "list_of_orders": [{"order": "parallel spins", "energy_meV_per_magnetic_atom": 0}, {"order": "spins opposed in all of the Ru–Ru pairs at 5.84 Å, all at 5.98 Å and none at 6.29 Å", "energy_meV_per_magnetic_atom": 1.6}, {"order": "spins opposed in half of the Ru–Ru pairs at 5.84 Å, none at 5.98 Å and none at 6.29 Å", "energy_meV_per_magnetic_atom": 8.0}, {"order": "spins opposed in all of the Ru–Ru pairs at 5.84 Å, half at 5.98 Å and none at 6.29 Å", "energy_meV_per_magnetic_atom": 9.4}]}, "structure": {"cell": {"a": 5.837, "b": 6.291, "c": 10.181, "beta": 124.09}, "sites": [["Ba", "2a", 0, 0, 0], ["Sr", "4e", 0.2188, 0.0517, 0.7346], ["Ru", "2d", 0.5, 0, 0.5], ["O", "4e", 0.1851, 0.1616, 0.4607], ["O", "4e", 0.2669, 0.7488, 0.9145], ["O", "4e", 0.4078, 0.075, 0.293]], "relaxed_in": "r²SCAN", "starting_structure": "a calculated one from the Alexandria database"}, "ground_state": {"method": "r²SCAN", "program": "dft", "energy_above_hull_meV_per_atom": 97}, "notes_on_the_results": {"notes": ["By their coarse meshes of k-points, the list's energies can be several meV off.", "The magnetic order is undecided, since the lowest states are too close to rank with confidence. One of them has opposed spins and no net moment, and the values are for another.", "This is the lowest state found from ten collinear starts. The list's distances and energies, per Ru, are from rougher runs with fewer k-points, on the structure relaxed from parallel spins. With the two compared states relaxed and with the full k-points, the best other state lies 0.7 meV per Ru higher. The list leaves out further states, from +10.5 up.", "It is a half-metal, with its gap in the minority spin.", "The ground state leaves out spin–orbit coupling, which is strong on Ru, and can change or remove the moments, and with them the order and any gap."]}}